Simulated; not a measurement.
{"formula": "YNiPt2", "space_group": "P4/mmm", "property": "magnetic moments under pressure", "method": {"name": "r²SCAN, from cells of slightly less and more volume with the shape and atoms relaxed, at 0 K", "program": "dft", "known_error": "In our tests of r²SCAN on three strongly magnetic metals, the net moment's fall with pressure was within 12% of the measured one in two of them, but three times too small in YFe₂, and in 29 crystals whose d ln m/d ln V was 1 or more, another meta-GGA found no magnetic order in half, and typically differed by a factor of two in the rest."}, "notes": ["The values leave out spin–orbit coupling.", "The remaining notes are on the crystal's structure and ground state.", "r²SCAN can give a metal moments that are too large, or that the real one lacks, and can choose the wrong order."], "structure": {"cell": {"a": 4.035, "c": 3.999}, "sites": [["Y", "1a", 0, 0, 0], ["Ni", "1c", 0.5, 0.5, 0], ["Pt", "2e", 0, 0.5, 0.5]], "relaxed_in": "r²SCAN", "starting_structure": "a calculated one from the Alexandria database"}, "values": {"log_moment_slope_with_log_volume": 1.25, "hydrostatic_bulk_modulus_GPa": 166}, "ground_state": {"method": "r²SCAN", "program": "dft", "energy_above_hull_meV_per_atom": 101, "magnetic_order": "ferromagnetic"}, "notes_on_the_results": {"notes": ["With 2% less and more volume (steps of 0.02 in ln V), and the shape and atoms relaxed, in the same magnetic order, the pressure changes by +3.48 and −3.15 GPa, which is a bulk modulus of 166 GPa. Each 1% of volume changes a by 0.36% and c by 0.28%.", "The integral of the spin density's size, which is 0.22 μB per atom, changes by −2.43% when squeezed and by +2.57% when stretched, so d ln m/d ln V is 1.25. The net moment changes by −0.007 and +0.008 μB per formula unit."]}, "run_times": {"this_property": ["r²SCAN relaxation in a fixed cell, 7 runs (4 atoms, 3,168 k-points, spin-polarised, 1 step): 14 to 21 s each on 16 vCPUs (Intel Xeon), summing to 1.9 min."]}}